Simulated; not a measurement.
{"title": "InCl(g) → InCl*, on GaAs(110)", "sort": "adsorption of a growth species", "process": "epitaxy on GaAs from the vapour, or its doping, pretreatment or contamination", "equation": "InCl(g) → InCl*", "surface": "GaAs(110): unreconstructed, and the face of cleavage rather than the usual one of growth. It is clean. In the equation, * marks a group on the surface.", "molecules": ["indium monochloride"], "series": [{"series": "adsorption of a growth species, as the reaction changes (crystal: GaAs; face: (110); cover: none)", "what_changes": "the reaction", "here": "InCl(g) → InCl*"}, {"series": "adsorption of a growth species, as the face changes (reaction: InCl(g) → InCl*; crystal: GaAs; cover: none)", "what_changes": "the face", "here": "(110)"}, {"series": "adsorption of a growth species, as the crystal changes (reaction: InCl(g) → InCl*; face: (110); cover: none)", "what_changes": "the crystal", "here": "GaAs"}], "method": {"slab": "The slab has 5 atomic layers, and was built at the bulk's r²SCAN+rVV10 lattice constants. Its lowest layer is held, as is the underside's ending of H. The top's reconstruction and cover were chosen, and weren't tested against others. For this record DFT relaxed all but the 24 held atoms of the slab's 72 (Ga₃₀As₃₀H₁₂), in a periodic cell of 11.98 by 11.30 Å at 90° (1.35 nm²) that is 25 Å high.", "dft": "Plane-wave PAW DFT in our DFT code, with a cutoff of 510 eV (around which the plane waves fade out), a 2×2 mesh of k-points shifted from Γ by 0.5 and 0.5 of a step, Gaussian smearing of 0.02 eV and a dipole correction. Each gas is one molecule in a box, at the same cutoff. Structures were converged on r²SCAN+rVV10's own forces, to 0.03 eV/Å unless a doubt says otherwise, by our optimiser, in which a learned potential only chooses the next point. Each energy is then a single point with a search for lower electronic states, magnetic ones included. The values in HSE06-D3(BJ), rev-vdW-DF2, RPBE and ωB97M-V are such single points on r²SCAN+rVV10's structures, and not those methods' own minima or saddles. RPBE has no dispersion term, so can put a state that dispersion binds, as it does a large adsorbed molecule, far too high.", "search": "Where a state's sites or forms were searched, that was done with the potential PET-MAD (PET-MAD-S 1.6, learned from r²SCAN without spin), with D3(BJ) added. DFT relaxed the lowest few, and its lowest is given, passing over any that were seen to have split or swapped atoms. A lower form may exist."}, "known_errors": ["This sort of step hasn't been checked against measurements. Where 17 of our saddles' energies from the gas were set against experiments, mostly for small molecules on silicon and metals, r²SCAN+rVV10 was off by 0.38 eV on average (70% of their mean size), and too low in 16. On the same structures the error was 0.30 eV (55%) in rev-vdW-DF2, 0.28 eV (51%) in RPBE.", "On our structures, mostly of non-metals, VASP's single points repeated 133 of r²SCAN+rVV10's barriers to 0.008 eV on average (1% of their mean size), and 159 reaction energies to 0.012 eV (1%). A finer k-mesh moved such values by under 0.01 eV on average (under 1%), and by 0.17 eV at most.", "Energies are electronic ones, extrapolated to no smearing, with no zero-point, thermal or entropy terms and no spin–orbit coupling. They hold for this slab and coverage, and the slab's size wasn't varied for this case."], "values": [{"quantity": "adsorption energy", "definition": "The energy with the molecule in the lowest place that was found, less that of the surface and the molecule apart, so it's negative where it binds. No path from the gas was calculated.", "eV": {"r²SCAN+rVV10": -1.61, "HSE06-D3(BJ)": -1.73, "rev-vdW-DF2": -1.3, "RPBE": -0.51, "ωB97M-V": -1.42}, "agreement": "The slab's 4 methods with dispersion agree on the sign, and span 0.43 eV, or 27% of r²SCAN+rVV10's value. RPBE, without dispersion, has the same sign as r²SCAN+rVV10."}], "states": {"about": "All of these are r²SCAN+rVV10's, unless a key names another method. An atom's number is its place in the cell, and a bonded neighbour is any atom within about 1.3 times the sum of the covalent radii, which at a saddle can be a mere contact. A slab's gap and edges are those of the whole thin slab at its k-points, surface states and underside included, so they aren't the material's own. Those points omit Γ, so they can overstate even the slab's gap, and serve only to compare states. Where a molecule has no bound empty level, its LUMO is a state of its box. The dipole is the whole cell's, and is positive where its positive end is on top.", "each": [{"state": "the surface", "formula": "Ga₃₀As₃₀H₁₂", "forms_relaxed_by_dft": 1, "gap_eV": {"r²SCAN+rVV10": 1.73, "HSE06-D3(BJ)": 2.12}, "band_edges_from_the_vacuum_eV": {"r²SCAN+rVV10": {"highest_filled": -5.48, "lowest_empty": -3.75}, "HSE06-D3(BJ)": {"highest_filled": -5.66, "lowest_empty": -3.54}}, "dipole_e_Å": -0.12}, {"state": "InCl in the gas", "formula": "InCl", "bonded_neighbours_Å": {"In1": "Cl2 2.41", "Cl2": "In1 2.41"}, "bader_charges_e": {"In1": 0.67, "Cl2": -0.67}, "homo_lumo_gap_eV": {"r²SCAN+rVV10": 4.3, "HSE06-D3(BJ)": 4.72}}, {"state": "InCl on the surface", "formula": "Ga₃₀InAs₃₀H₁₂Cl", "forms_relaxed_by_dft": 2, "bonded_neighbours_Å": {"In73": "Cl74 2.68, As2 2.84, Ga10 2.92", "Cl74": "Ga11 2.37, In73 2.68"}, "bader_charges_e": {"In73": 0.64, "Cl74": -0.65}, "gap_eV": {"r²SCAN+rVV10": 1.63, "HSE06-D3(BJ)": 2.01}, "band_edges_from_the_vacuum_eV": {"r²SCAN+rVV10": {"highest_filled": -5.35, "lowest_empty": -3.72}, "HSE06-D3(BJ)": {"highest_filled": -5.51, "lowest_empty": -3.5}}, "dipole_e_Å": -0.04, "positions_Å": "As2 3.97 1.27 15.35; Ga10 2.01 -3.26 14.96; Ga11 5.98 -3.14 15.13; In73 3.19 -1.15 16.60; Cl74 5.79 -1.68 16.98"}]}, "run_times": ["relaxations with the learned potential PET-MAD and D3(BJ) (74 atoms): 89 s on 8 vCPUs (AMD EPYC).", "r²SCAN+rVV10 relaxation in our DFT code, with the learned potential PET-MAD choosing the steps, 3 runs (72 to 74 atoms): 40 to 65 s each on 16 vCPUs (AMD EPYC).", "r²SCAN+rVV10 single point in our DFT code, with a search for lower electronic states, 3 runs (72 to 74 atoms): 97 to 113 s each on 16 vCPUs (AMD EPYC).", "rev-vdW-DF2 single point in our DFT code, with a search for lower electronic states, 2 runs (72 to 74 atoms): 66 to 81 s each on 16 vCPUs (AMD EPYC).", "RPBE single point in our DFT code, with a search for lower electronic states, 2 runs (72 to 74 atoms): 52 to 59 s each on 16 vCPUs (AMD EPYC).", "HSE06-D3(BJ) single point in our DFT code, with a search for lower electronic states, 2 runs (72 to 74 atoms): 22 to 28 s each on one H200.", "ωB97M-V single point in our DFT code, with a search for lower electronic states, 2 runs (72 to 74 atoms): 53 to 61 s each on one H200.", "r²SCAN+rVV10 relaxation of a molecule in our DFT code, with the learned potential PET-MAD choosing the steps (2 atoms): 14 s on 8 vCPUs (AMD EPYC).", "r²SCAN+rVV10 single point of a molecule in our DFT code, with a search for lower electronic states (2 atoms): 13 s on 8 vCPUs (AMD EPYC).", "rev-vdW-DF2 single point of a molecule in our DFT code, with a search for lower electronic states (2 atoms): 12 s on 8 vCPUs (AMD EPYC).", "RPBE single point of a molecule in our DFT code, with a search for lower electronic states (2 atoms): 6 s on 8 vCPUs (AMD EPYC).", "HSE06-D3(BJ) single point of a molecule in our DFT code, with a search for lower electronic states (2 atoms): 11 s on 8 vCPUs (AMD EPYC).", "ωB97M-V single point of a molecule in our DFT code, with a search for lower electronic states (2 atoms): 19 s on 8 vCPUs (AMD EPYC)."]}